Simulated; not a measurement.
{"formula": "CsMgH3", "space_group": "R-3m", "property": "Seebeck coefficient against doping and temperature", "of": {"carriers": "holes"}, "method": {"name": "Boltzmann equation at a constant relaxation time, on r²SCAN's bands with spin–orbit coupling", "program": "The DFT code and BoltzTraP2 26.3.1", "known_error": "In our only tests with gaps over 1 eV in r²SCAN, on three oxides and TiCoSb, whose gaps reach 2.2 eV, it fell short of all 14 measured coefficients, typically by a third."}, "notes": ["BoltzTraP2 interpolated the bands from 118 k-points that symmetry leaves distinct, and misses further points near the edges by about 1 meV.", "Each mass is that of one parabolic band with as many holes and the same conductivity or Seebeck coefficient.", "The values without an axis are for grains of all orientations side by side.", "While one sign of carrier conducts, the coefficient depends on how the relaxation time changes with energy, and not on its length. The second set of values has scattering in proportion to the density of states, which in doped crystals missed measurements by more, nearly always falling short, and sometimes had the wrong sign.", "The highest power factor is sought among the dopings of 10¹⁷ to 10²¹ per cm³ that give the coefficient the carriers' own sign, and leave the Fermi level within 0.5 eV of the gap.", "Doping only moves the Fermi level in the static crystal's bands, which is crude at 10²¹ per cm³. Phonon drag and polarons are left out, and whether the crystal can be so doped or so heated isn't calculated.", "The remaining notes are on the crystal's structure and ground state.", "The measured crystal that matches it was made under high pressure, and may be only metastable at normal pressure.", "The gap in r²SCAN is typically 20 to 30% too narrow, by our tests."], "values": {"net_doping_per_cm3": [1e+18, 1e+19, 1e+20, 1e+21], "seebeck_coefficient_microvolt_per_K": {"300 K": [647, 449, 256, 93], "600 K": [731, 532, 335, 147], "900 K": [768, 570, 371, 176]}, "seebeck_coefficient_with_scattering_by_density_of_states_microvolt_per_K": {"300 K": [589, 391, 200, 58], "600 K": [686, 488, 292, 121], "900 K": [736, 538, 341, 154]}, "seebeck_coefficient_by_axis_microvolt_per_K": {"a": {"300 K": [643, 445, 251, 86], "600 K": [722, 523, 326, 137], "900 K": [757, 559, 361, 165]}, "c": {"300 K": [651, 454, 260, 99], "600 K": [739, 540, 344, 156], "900 K": [777, 578, 380, 184]}}, "conductivity_over_relaxation_time_1e18_per_ohm_m_s": {"300 K": [0.022, 0.22, 2.1, 18], "600 K": [0.018, 0.18, 1.8, 16], "900 K": [0.015, 0.15, 1.5, 14]}, "conductivity_over_relaxation_time_by_axis_1e18_per_ohm_m_s": {"a": {"300 K": [0.017, 0.16, 1.6, 13], "600 K": [0.013, 0.13, 1.3, 11], "900 K": [0.011, 0.11, 1.0, 9.3]}, "c": {"300 K": [0.033, 0.33, 3.2, 28], "600 K": [0.028, 0.28, 2.8, 26], "900 K": [0.025, 0.25, 2.5, 24]}}, "fermi_level_below_the_valence_band_top_eV": {"300 K": [-0.13, -0.07, -0.01, 0.09], "600 K": [-0.32, -0.2, -0.08, 0.07], "900 K": [-0.53, -0.35, -0.17, 0.03]}, "conductivity_mass_in_electron_masses": {"300 K": [1.3, 1.3, 1.3, 1.5], "600 K": [1.6, 1.6, 1.6, 1.8], "900 K": [1.8, 1.8, 1.8, 2.0]}, "seebeck_mass_in_electron_masses": {"300 K": [3.3, 3.3, 3.3, 3.3], "600 K": [3.1, 3.1, 3.1, 3.0], "900 K": [2.8, 2.8, 2.8, 2.6]}, "highest_power_factor_over_relaxation_time_1e10_W_per_m_K2_s": {"300 K": 18, "600 K": 36, "900 K": 44}, "doping_at_that_power_factor_per_cm3": {"300 K": 4e+20, "600 K": 7e+20, "900 K": 9e+20}, "seebeck_coefficient_at_that_power_factor_microvolt_per_K": {"300 K": 148, "600 K": 171, "900 K": 185}, "gap_of_these_bands_eV": 3.28}, "structure": {"cell": {"a": 6.232, "c": 22.249}, "sites": [["Cs", "3a", 0, 0, 0], ["Cs", "6c", 0, 0, 0.2132], ["Mg", "3b", 0, 0, 0.5], ["Mg", "6c", 0, 0, 0.3791], ["H", "9e", 0.5, 0, 0], ["H", "18h", 0.1362, 0.8638, 0.5591]], "relaxed_in": "r²SCAN", "starting_structure": "a measured one, of the deuterated compound, from the Crystallography Open Database"}, "ground_state": {"method": "r²SCAN", "program": "dft", "energy_above_hull_meV_per_atom": 0, "magnetic_order": "none"}, "notes_on_the_results": {"notes": ["The bands have a gap of 3.28 eV, against a gap of 3.28 eV without spin–orbit coupling.", "Within 0.3 eV of their top, the valence bands have maxima at the zone-boundary point k = (0.5, 0, 0.5) (3 valleys) and at Γ (one valley, 0.14 eV lower). Here k is in the reciprocal axes of the conventional cell. Valleys with a barrier of under 15 meV between them count as one."]}, "run_times": {"this_property": ["r²SCAN+SOC single point with band energies, 3 runs (15 atoms, 49 k-points): from 6 s (bands at 16 k-points) to 18 s (bands at 114 k-points) on 16 vCPUs (AMD EPYC), summing to 36 s.", "BoltzTraP2, band interpolation and Boltzmann transport (15 atoms, 5 bands, 118 irreducible k-points): 4 s on 4 vCPUs (Intel Xeon).", "BoltzTraP2, band interpolation and search for valleys (15 atoms, 5 bands, 118 irreducible k-points): 2 s on 4 vCPUs (Intel Xeon).", "Together these used 10 vCPU-minutes."]}}